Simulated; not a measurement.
{"what": "The passage of one Ni atom through monolayer GaS with one S vacancy in the upper face.", "series": ["Metals through monolayer GaS with one S vacancy in the upper face (the metal changes)", "Ni through openings in monolayer GaS (the opening changes)", "Ni through sheets with one chalcogen vacancy in the upper face (the sheet changes)"], "method": "Plane-wave PAW DFT in our DFT code, with a smooth cutoff about 480 eV, Gaussian smearing of 0.01 eV, a dipole correction and a search for lower electronic states at each minimum and top. Structures, and every value that names no other method, are from r²SCAN+rVV10 on Γ alone, at its own lattice constant. The values of HSE06+rVV10, rev-vdW-DF2, RPBE are single points at those structures, and not their own minima or saddles. HSE06's rVV10 has our DFT code's own fitted damping. RPBE has no dispersion. Each value under energies includes the change that r²SCAN+rVV10 gave on a Γ-centred 3×3 k-mesh. The periodic cell is neutral, with one guest, and the sheet free-standing, with no substrate, metal film or field. Energies are static, with no zero-point or thermal terms, and with collinear spin and no spin–orbit coupling.", "search": "The learned potential PET-MAD-S 1.6 proposed the structures: it dropped the atom on up to ten spots of each face (or of one, where they're alike) and put it at 16 random places in the sheet, all within 2.7 Å of the defect's middle, and relaxed 5 ways through, of which 1 had its minima relaxed in DFT. The minima and tops given here were then relaxed in r²SCAN+rVV10, with every atom free and the cell fixed, the tops by a climbing elastic band. The atom was also dropped into the widest channel in r²SCAN+rVV10 itself. The path is the lowest over all those hops, which may be joined through copies by symmetry. Hops that looked far lower than the highest weren't climbed. No path was tried on which the atom stays behind in place of one of the sheet's, so a lower route may exist.", "lab_check": "The barriers are unchecked, as we found no measured one for a metal's passage through a known opening. Against related measurements, mostly on supported sheets or bulk crystals, r²SCAN+rVV10 missed two of our marks. Taking a top under the free atom's energy plus 0.3 eV as passable, it gave 4 of 5 reported outcomes (3 of them inferred with DFT's help), but not the only one that was blocked, Au at bilayer silica. For K on graphene it gave a binding 46% (0.46 eV) stronger, and a height just over 7% lower, than those on graphite, against marks of 25% and 7%. It met our marks on 6 bond lengths in graphene's holes (1.2% off on average; 4 are EXAFS fits of N-doped carbon powders) and on adatoms' sites and magnetism (5 of 6 right, but not Co's site).", "known_errors": "The search can miss a lower path or minimum. A second one, with other random starts and twice the effort, moved 5 of 58 random cases' barriers by over 0.1 eV: one down by 0.4 eV (53%), and four up by 8 to 14%. Another learned potential led DFT to a barrier over 0.1 eV lower in 2 of 27 (by 4 to 5%), and to such a deeper minimum in 1 of 28 (by 7% of its binding). Cells about twice as large moved 10 barriers by 0.05 eV on average (1.5% of their mean, but 45% of the smallest), and their binding energies by up to 7%, though the cases that depend most on the k-mesh weren't among them. In 4 cases VASP, on the same structures, differed by up to 0.02 eV in the barrier (at most 8%) and up to 0.13 eV in the binding energy (29% of that one).", "definitions": "A minimum counts if the guest has pulled none of the sheet's atoms from its place and lies within 3.5 Å of the defect's axis, or else only where no other was found. A landing is the lowest such one that an atom dropped from that side relaxed into, which can lie within the sheet, or at which the proposed paths stopped at over 2.8 Å from the middle on that side, if the way from there has the same top. A barrier is the path's top over that landing, so it leaves out the energy to get away again afterwards. The binding energy is the free atom's and the empty sheet's, less that of the deepest minimum that counts, which needn't lie on the path. A height is over the sheet's middle plane, as that lies about the atom. The solid metal is fcc Ni. An atom is out of its place if it has lost over half of its bonds or, except at a landing, if the guest has taken its site. Such exchanges weren't searched for, and can lie much deeper.", "empty_sheet": {"cell": "Ga32S31", "unstrained_lattice_constant_A": 3.577, "faces_are_alike": false, "widest_straight_channel_radius_to_the_nuclei_A": 1.96, "cell_moment_muB": {"r²SCAN+rVV10": 0.0, "HSE06+rVV10": 0.0, "rev-vdW-DF2": 0.0, "RPBE": 0.0}, "highest_filled_and_lowest_empty_level_from_the_upper_vacuum_eV": {"r²SCAN+rVV10": [-6.12, -4.05], "HSE06+rVV10": [-6.36, -3.89]}, "about": "This is the lowest form that was found from starts near the plain cut. One whose atoms have hopped to other sites could be lower.", "largest_move_as_the_opening_relaxed_A": 0.27}, "free_atom_moment_muB": {"r²SCAN+rVV10": 2.0, "HSE06+rVV10": 2.0, "rev-vdW-DF2": 2.0, "RPBE": 2.0}, "outcome": "A trap lies on the path, out of which the atom has to climb about 2.9 eV in r²SCAN+rVV10, more than the barrier from above. On the way from below the atom meets a trap, out of which it has to climb about 2.2 eV in r²SCAN+rVV10, more than the barrier from that side.", "energies": {"barrier_from_above_eV": {"r²SCAN+rVV10": 1.72, "HSE06+rVV10": 1.66, "rev-vdW-DF2": 1.57, "RPBE": 1.63}, "barrier_from_below_eV": {"r²SCAN+rVV10": 0.46, "HSE06+rVV10": 0.47, "rev-vdW-DF2": 0.43, "RPBE": 0.45}, "binding_energy_eV": {"r²SCAN+rVV10": 5.39, "HSE06+rVV10": 4.47, "rev-vdW-DF2": 5.34, "RPBE": 4.63}, "top_over_the_free_atom_eV": {"r²SCAN+rVV10": -2.46, "HSE06+rVV10": -1.61, "rev-vdW-DF2": -2.69, "RPBE": -1.86}, "top_over_the_deepest_minimum_eV": {"r²SCAN+rVV10": 2.93, "HSE06+rVV10": 2.86, "rev-vdW-DF2": 2.65, "RPBE": 2.77}, "deepest_minimum_over_the_solid_metal_eV": {"r²SCAN+rVV10": -0.55}, "top_over_the_solid_metal_eV": {"r²SCAN+rVV10": 2.39}}, "agreement": {"barrier_from_above": "The 4 functionals span 0.15 eV (9% of r²SCAN+rVV10's value), and agree on the sign.", "binding_energy": "The 4 functionals span 0.92 eV (17% of r²SCAN+rVV10's value), and agree on the sign.", "top_over_the_free_atom": "The 4 functionals span 1.08 eV (44% of r²SCAN+rVV10's value), and agree on the sign."}, "landing_from_above": {"height_A": 2.49, "nearest_neighbours_A": {"Ga": [2.31, 2.31, 2.31]}, "guest_hirshfeld_moment_muB": 0.0, "guest_bader_charge_e": -0.23, "largest_move_of_a_sheet_atom_A": 0.14, "cell_moment_muB": {"r²SCAN+rVV10": 0.0, "HSE06+rVV10": 0.0, "rev-vdW-DF2": 0.0, "RPBE": 0.0}, "highest_filled_and_lowest_empty_level_from_the_upper_vacuum_eV": {"r²SCAN+rVV10": [-6.22, -3.91], "HSE06+rVV10": [-6.57, -3.68]}}, "landing_from_below": {"height_A": -2.2, "nearest_neighbours_A": {"S": [2.2, 2.2, 2.2], "Ga": [2.33, 2.34, 2.38]}, "guest_hirshfeld_moment_muB": 0.0, "guest_bader_charge_e": 0.16, "largest_move_of_a_sheet_atom_A": 0.19, "cell_moment_muB": {"r²SCAN+rVV10": 0.0, "HSE06+rVV10": 0.0, "rev-vdW-DF2": 0.0, "RPBE": 0.0}, "highest_filled_and_lowest_empty_level_from_the_upper_vacuum_eV": {"r²SCAN+rVV10": [-5.89, -4.19], "HSE06+rVV10": [-6.32, -4.02]}}, "deepest_minimum": {"height_A": 0.51, "nearest_neighbours_A": {"Ga": [2.22, 2.22, 2.22, 2.41, 2.41, 2.41]}, "guest_hirshfeld_moment_muB": 0.0, "guest_bader_charge_e": -0.59, "largest_move_of_a_sheet_atom_A": 0.6, "cell_moment_muB": {"r²SCAN+rVV10": 0.0, "HSE06+rVV10": 0.0, "rev-vdW-DF2": 0.0, "RPBE": 0.0}, "highest_filled_and_lowest_empty_level_from_the_upper_vacuum_eV": {"r²SCAN+rVV10": [-6.04, -3.67], "HSE06+rVV10": [-6.36, -3.57]}}, "top_of_the_path": {"height_A": -1.01, "nearest_neighbours_A": {"Ga": [2.21, 2.3, 2.33, 2.63], "S": [2.35, 2.36]}, "guest_hirshfeld_moment_muB": 0.0, "guest_bader_charge_e": 0.07, "largest_move_of_a_sheet_atom_A": 0.39, "cell_moment_muB": {"r²SCAN+rVV10": 0.0, "HSE06+rVV10": 0.0, "rev-vdW-DF2": 0.0, "RPBE": 0.0}, "highest_filled_and_lowest_empty_level_from_the_upper_vacuum_eV": {"r²SCAN+rVV10": [-5.71, -4.39], "HSE06+rVV10": [-6.11, -4.21]}, "energy_of_bending_the_sheet_alone_eV": 0.88}, "path": {"about": "From above to below, in r²SCAN+rVV10, without the finer mesh. Energies count from the landing from above, and the images' include the smearing's entropy.", "steps": [{"minimum_eV": 0.0, "height_A": 2.49, "nearest_neighbours_A": {"Ga": [2.31, 2.31, 2.31]}}, {"hop": "climbed", "top_eV": 1.1, "images_height_A": [2.49, 1.97, 1.35, 0.59, 0.33, 0.51], "images_eV": [0.0, 0.4, 1.1, -0.31, -0.91, -1.13], "images_cell_moment_muB": [0, 0, 0, 0, 0, 0]}, {"minimum_eV": -1.13, "height_A": 0.51, "nearest_neighbours_A": {"Ga": [2.22, 2.22, 2.22, 2.41, 2.41, 2.41]}}, {"hop": "climbed", "top_eV": 1.8, "images_height_A": [0.51, 0.44, 0.42, 0.26, -0.19, -0.4, -1.01, -1.52, -2.19], "images_eV": [-1.13, -0.42, 1.0, 0.95, 1.24, 1.25, 1.8, 1.57, 1.3], "images_cell_moment_muB": [0, 0, 0, 0, 0, 0, 0, 0, 0], "its_dips_relaxed": [{"minimum_eV": 0.87, "height_A": 0.41, "nearest_neighbours_A": {"Ga": [2.25, 2.32, 2.38, 2.44, 2.56, 2.59], "S": [2.36]}}]}, {"minimum_eV": 1.3, "height_A": -2.2, "nearest_neighbours_A": {"S": [2.2, 2.2, 2.2], "Ga": [2.33, 2.34, 2.38]}}], "crosses_this_far_from_the_axis_A": 2.2}, "structures": {"about": "Cartesian positions in Å, from r²SCAN+rVV10, of the guest and of 24 of the sheet's atoms about its way.", "cell": [[14.308, 0.0, 0.0], [-7.154, 12.391, 0.0], [0.0, 0.0, 19.0]], "empty": ["Ga -1.56 0.90 1.17", "Ga -1.74 1.00 -1.29", "S 0.00 0.00 -2.47", "S -1.74 2.99 2.26", "S -1.79 3.10 -2.29", "Ga 1.77 -5.13 1.24", "Ga 1.78 -5.15 -1.20", "Ga 0.00 -1.80 1.17", "Ga 0.00 -2.01 -1.29", "S 1.72 -3.00 2.26", "S 1.79 -3.10 -2.29", "Ga 1.56 0.90 1.17", "Ga 1.74 1.00 -1.29", "S 3.46 0.01 2.26", "S 3.58 0.00 -2.29", "S 1.74 2.99 2.26", "S 1.79 3.10 -2.29", "Ga 3.57 -2.06 1.22", "Ga 3.59 -2.07 -1.22", "S -3.46 0.01 2.26", "S -3.58 0.00 -2.29", "Ga -3.57 -2.06 1.22", "S -1.72 -3.00 2.26", "S -1.79 -3.10 -2.29"], "landing_from_above": ["Ni 0.00 0.00 2.42", "Ga -1.68 0.97 1.17", "Ga -1.77 1.02 -1.27", "S 0.00 0.00 -2.39", "S -1.76 3.05 2.28", "S -1.79 3.11 -2.30", "Ga 1.78 -5.15 1.24", "Ga 1.79 -5.16 -1.20", "Ga 0.00 -1.94 1.16", "Ga 0.00 -2.04 -1.28", "S 1.76 -3.06 2.28", "S 1.80 -3.10 -2.30", "Ga 1.68 0.97 1.16", "Ga 1.77 1.02 -1.28", "S 3.52 0.00 2.28", "S 3.59 0.00 -2.30", "S 1.77 3.05 2.28", "S 1.79 3.11 -2.30", "Ga 3.57 -2.06 1.22", "Ga 3.58 -2.07 -1.22", "S -3.53 0.00 2.28", "S -3.59 0.00 -2.30", "Ga -3.57 -2.06 1.22", "S -1.76 -3.05 2.28", "S -1.80 -3.10 -2.30"], "landing_from_below": ["Ni 1.78 -1.03 -2.27", "Ga -1.53 0.88 1.20", "Ga -1.73 1.00 -1.25", "S -0.10 0.06 -2.60", "S -1.73 2.99 2.26", "S -1.79 3.10 -2.27", "Ga 1.76 -5.12 1.26", "Ga 1.79 -5.16 -1.17", "Ga -0.04 -1.82 1.17", "Ga -0.08 -2.04 -1.28", "S 1.72 -2.98 2.23", "S 1.81 -3.23 -2.43", "Ga 1.57 0.95 1.17", "Ga 1.73 1.09 -1.29", "S 3.45 0.00 2.24", "S 3.69 0.05 -2.43", "S 1.74 3.02 2.29", "S 1.79 3.14 -2.33", "Ga 3.58 -2.07 1.20", "Ga 3.64 -2.10 -1.24", "S -3.46 0.00 2.26", "S -3.58 0.00 -2.27", "Ga -3.57 -2.07 1.22", "S -1.74 -3.02 2.29", "S -1.82 -3.11 -2.33"], "deepest_minimum": ["Ni 0.00 0.00 0.17", "Ga -1.64 0.95 1.33", "Ga -1.53 0.88 -1.48", "S 0.00 0.00 -3.07", "S -1.78 3.06 2.29", "S -1.78 3.08 -2.26", "Ga 1.77 -5.17 1.24", "Ga 1.77 -5.15 -1.19", "Ga 0.00 -1.89 1.33", "Ga 0.00 -1.77 -1.47", "S 1.76 -3.07 2.29", "S 1.78 -3.08 -2.26", "Ga 1.64 0.95 1.33", "Ga 1.53 0.88 -1.48", "S 3.54 0.01 2.29", "S 3.56 0.00 -2.27", "S 1.78 3.06 2.29", "S 1.78 3.08 -2.26", "Ga 3.57 -2.06 1.22", "Ga 3.57 -2.06 -1.21", "S -3.54 0.01 2.29", "S -3.56 0.00 -2.27", "Ga -3.57 -2.06 1.22", "S -1.76 -3.07 2.29", "S -1.78 -3.08 -2.27"], "top_of_the_path": ["Ni 1.73 -1.17 -1.07", "Ga -1.46 0.92 1.15", "Ga -1.76 1.00 -1.31", "S -0.09 0.08 -2.64", "S -1.73 3.02 2.24", "S -1.80 3.13 -2.27", "Ga 1.78 -5.13 1.23", "Ga 1.77 -5.14 -1.21", "Ga 0.20 -1.76 0.98", "Ga -0.21 -2.05 -1.62", "S 1.75 -3.03 2.28", "S 1.85 -3.13 -2.36", "Ga 1.39 0.93 1.23", "Ga 1.58 1.15 -1.23", "S 3.40 0.02 2.24", "S 3.51 -0.07 -2.15", "S 1.76 3.06 2.35", "S 1.77 3.13 -2.33", "Ga 3.64 -2.10 1.34", "Ga 3.78 -2.22 -1.09", "S -3.40 0.02 2.23", "S -3.63 0.01 -2.32", "Ga -3.51 -2.03 1.19", "S -1.60 -2.97 2.08", "S -1.94 -3.18 -2.40"]}, "run_times": ["relaxation with r²SCAN+rVV10 in our DFT code (4 atoms): 8 s on 8 vCPUs (AMD EPYC).", "starting structures, relaxed by the learned potential PET-MAD-S 1.6 (63 atoms): 28 s on 4 vCPUs (AMD EPYC).", "r²SCAN+rVV10 relaxations in our DFT code, with searches for lower electronic states, 24 runs (63 to 64 atoms): 27 to 300 s each on 16 vCPUs (AMD EPYC).", "a search for resting places and paths, by the learned potential PET-MAD-S 1.6 (64 atoms): 330 s on 8 vCPUs (Intel Xeon).", "r²SCAN+rVV10 climbing elastic band in our DFT code, with a search for lower electronic states at its top, 2 runs (64 atoms): 330 to 506 s each on 16 vCPUs (AMD EPYC).", "single points in our DFT code, with searches for lower electronic states, by r²SCAN+rVV10, rev-vdW-DF2, RPBE, 6 runs (1 to 64 atoms): 107 to 1,533 s each on 16 vCPUs (AMD EPYC).", "HSE06+rVV10 single point in our DFT code, started from r²SCAN+rVV10's, with searches for lower electronic states, 6 runs (1 to 64 atoms): 20 to 45 s each on one H200.", "single points in our DFT code, with searches for lower electronic states, by r²SCAN+rVV10 (63 atoms): 29 s on 16 vCPUs (AMD EPYC).", "r²SCAN+rVV10 relaxation of the solid metal in our DFT code (1 atoms): 8 s on 8 vCPUs (AMD EPYC)."]}